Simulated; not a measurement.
{"formula": "Ca2Pt3O8", "space_group": "R-3m", "property": "point defect", "of": {"defect": "interstitial Ca"}, "method": {"name": "r²SCAN supercell at one k-point, searched from several starting structures in PBEsol, relaxed in VASP, given its energies by single points in our DFT code, corrected for its size, and set against HSE06's band edges", "program": "VASP 6.6.1 for the supercells' structures, with our DFT code for their energies, our DFT code for the band edges and the permittivity, and pydefect 0.10.1 for the correction", "known_error": "This sort of defect wasn't checked systematically, but donors' levels deeper than 0.1 eV were 0.4 eV from measured ones on average, and anion vacancies' 0.6 eV; formation energies were 0.5 eV off for Schottky and Frenkel pairs, nearly all in halides, and a like calculation of neutral oxygen vacancies was 0.8 eV off. All those tests but the oxygen vacancies' had VASP's energies for the supercells, and not our DFT code's. The cells weren't relaxed again in our DFT code, which would usually change the energies only slightly. A capture's relaxation and emission peak are more sensitive to that."}, "notes": ["Charges from +2 to 0 were calculated, in a supercell of 78 atoms whose images lie 10.8 Å apart. There, at one mean-value k-point, away from Γ, VASP relaxed seven defect structures with PBEsol, and then, with r²SCAN, the best at each charge that the defect held. A relaxation stops, often at its first step in the second functional, once it is predicted to gain under 4 meV more in the first or 8 meV in the second, and that gain is counted. One that runs out of steps may have up to 50 meV left. The size correction (after Kumagai and Oba) uses a static permittivity of 7.4 to 9.5 by axis.", "Only its likeliest places were calculated, so a lower one may have been missed. Only the nearest neighbours are listed, so longer bonds may be left out. In such a compound of Pt, HSE06's gap may be too wide as well as too narrow, and the levels' depths err with it. The edges' error also passes into the formation energies of charged states, and of those with a shallow or localised carrier.", "The remaining notes are on the crystal's structure and ground state.", "In our tests on compounds of Rh, Ir, Pd, Pt or Au with oxygen or a halogen, the gap in r²SCAN was typically 30 to 50% narrower than HSE06's, which may itself be too wide."], "caution": "Some of these results are doubtful; see the notes after them.", "structure": {"cell": {"a": 6.223, "c": 15.366}, "sites": [["Ca", "6c", 0, 0, 0.3548], ["Pt", "9d", 0.5, 0, 0.5], ["O", "6c", 0, 0, 0.1045], ["O", "18h", 0.149, 0.851, 0.2377]], "relaxed_in": "r²SCAN", "starting_structure": "a measured one from the Crystallography Open Database"}, "values": {"host_band_gap_eV": 2.91, "stable_charges": [2, 0], "further_charges_may_be_stable": true, "transition_levels": [{"charges": "+2/0", "above_valence_band_eV": 1.6, "below_conduction_band_eV": 1.31}], "formation_energy_with_fermi_level_at_valence_band_top_eV": {"+2": 1.12, "+1": 3.19, "0": 4.32}, "formation_energy_with_fermi_level_in_mid_gap_eV": 4.03, "growth_for_these_energies": {"chemical_potentials_from_elements_at_0_K_eV": {"Ca": -6.04}, "in_equilibrium_with": ["solid CaPtO₃ from the Materials Project", "solid CaPt₃O₆ (structure by analogy)"]}, "capture_of_a_carrier": {"charge_before": 1, "captures": "electron", "zero_phonon_line_eV": 1.78, "relaxation_energy_eV": 0.34, "mean_phonon_energy_meV": 65, "huang_rhys_factor": null, "classical_barrier_to_nonradiative_capture_eV": null, "emission_peak_if_radiative_eV": 1.44, "emission_width_at_300_K_eV": 0.38}}, "ground_state": {"method": "r²SCAN", "program": "our DFT code", "energy_above_hull_meV_per_atom": 0, "magnetic_order": "none"}, "notes_on_the_results": {"notes": ["Aligned by the mean electrostatic potential, HSE06's valence-band top lies 0.98 eV below r²SCAN's, and its conduction-band bottom 0.56 eV above r²SCAN's, whose gap is 1.37 eV with the supercell's settings. These values leave out spin–orbit coupling, which widens the ground state's gap by 0.06 eV. Unless it is said below, a deep level stays put while those edges move, so its depth changes by that edge's shift.", "The formation energies and levels are from single points in our DFT code with r²SCAN, at the same k-point, on the structures that VASP relaxed: the perfect cell's and the defect's at charges of +2, +1 and 0. The elements' energies are our DFT code's too, as the chemical potentials are. The structures, the spins, the orbitals that decide which states count and the relaxation that follows a capture are VASP's. So are r²SCAN's own gap and band edges above, and the energy by which the perfect crystal traps a carrier, which therefore compares only roughly with the energies here.", "The level (+2/0) takes more than one electron at once (negative U), and there the charge +1 lies 0.47 eV higher.", "At a charge of +2, it has 6 O at 2.26 Å and 2 Ca at 2.69 Å. At a charge of 0, it has 5 O at 2.12 to 2.57 Å, and one O atom has moved 0.9 Å off its site.", "By these energies the crystal can't form from O₂ at 1000 K and 1 bar (−1.10 eV for O), so the growth that needs the least of that gas is taken, whether or not it is the best. From its element at 0 K, whatever else that would form, it costs 6.04 eV less.", "At a charge of +1 the defect can capture an electron from the conduction-band bottom, which frees 1.78 eV. The atoms then move, by 1.0 amu^½ Å in mass-weighted distance, and give 0.34 eV to phonons, so the emission peaks at 1.44 eV. Of that relaxation, 0.15 eV is the correction for the cell's size, mostly for the ions' polarisation beyond it. The motion and its forces are only those within the cell. By the forces that set off that motion, the phonons' mean energy is 65 meV. That makes the band 0.35 eV wide at half its height in the cold, and 0.38 eV at 300 K. The classical barrier to capture and the Huang–Rhys factor are too sensitive to the small forces that were left on the initial structure to be given. Any error in HSE06's gap passes into these energies. This capture is at the level (+1/0), 1.13 eV above the valence-band top and 1.78 eV below the conduction-band bottom. That isn't among the levels above, since the state at a charge of +1 misses being stable by 0.47 eV where it comes nearest. In that state, with one unpaired electron and 43% of the atoms' spin on one Pt, it has 5 O at 2.12 to 2.54 Å, and one O atom has moved 0.9 Å off its site. Stiff modes rule the phonons' mean energy, so a Huang–Rhys factor made from it would be a lower bound. The electron is taken from its band's edge, though by this method it first traps itself in this crystal, by 0.55 eV, which would lower the zero-phonon line by as much. In our tests in GaN, this method's emission peaks were 0.15 to 0.9 eV too low.", "No run was made at a negative charge, since the search stops where PBEsol shows no level of the defect's own for more electrons, so such a state isn't ruled out.", "The remaining notes are on the crystal's structure and ground state.", "Learned potentials relaxed some other structures of this formula and put them higher, and DFT didn't calculate them, so one may still be lower."]}, "run_times": {"this_property": ["Our DFT code, r²SCAN single point, 5 runs: from 6 s (13 atoms, 4×4×4 k-mesh) to 92 s (79 atoms, 1 k-point, spin-polarised, charged cell) on 4 vCPUs, summing to 3.6 min.", "Our DFT code, HSE06 single point with band energies (13 atoms, 108 k-points, bands at 2 k-points): 61 s on 16 vCPUs (AMD EPYC).", "Our DFT code, r²SCAN single point with band energies (13 atoms, 5×5×5 k-mesh, bands at 4 k-points): 7 s on 4 vCPUs (AMD EPYC).", "Our DFT code, r²SCAN DFPT Γ-point phonons, permittivity and Born charges with their ground state (13 atoms, 108 k-points, further k-points of its own for the field's response): 32 s on 16 vCPUs (AMD EPYC).", "pydefect, finite-size charge corrections, 8 runs: 2 to 3 s each on 4 vCPUs (AMD EPYC), summing to 21 s.", "Its runs, timed or not, include those on the perfect crystal, and any on an element, but not those behind its hull of competing phases."]}}